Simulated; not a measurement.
{"formula": "SiO2", "space_group": "Imma", "property": "electric field gradients and quadrupole couplings", "method": {"name": "r²SCAN", "program": "dft", "known_error": "In our tests on 74 crystals, 83 quadrupole couplings of various elements lay typically 10% from the measured ones, and within 25% four times in five, though small ones can be far off."}, "notes": ["The gradients are for atoms at rest. Vzz is the tensor's principal value of largest size. A coupling is the size of eQVzz/h, for the isotope's tabulated quadrupole moment Q (Stone, IAEA, INDC(NDS)-0833, 2021). A site's number counts its element's sites in the structure's order.", "The remaining notes are on the crystal's structure and ground state.", "A crystal with this formula and space group has been made, but this one began from another, predicted structure, and needn't have the same arrangement of atoms.", "The gap in r²SCAN is typically 20 to 30% too narrow, by our tests."], "caution": "The crystal's structure or ground state is in some doubt; see the notes after the results.", "values": {"sites": {"Si": {"Vzz_1e21_V_per_m2": 0.75, "asymmetry": 0.0}, "O1": {"Vzz_1e21_V_per_m2": 10.3, "asymmetry": 0.01, "Vzz_axis": "towards a neighbouring Si", "isotope": "17O", "quadrupole_coupling_size_MHz": 6.36, "highest_NQR_line_MHz": 1.91}, "O2": {"Vzz_1e21_V_per_m2": 9.57, "asymmetry": 0.07, "Vzz_axis": "along b (towards a neighbouring Si)", "isotope": "17O", "quadrupole_coupling_size_MHz": 5.92, "highest_NQR_line_MHz": 1.78}, "O3": {"Vzz_1e21_V_per_m2": 9.48, "asymmetry": 0.11, "Vzz_axis": "at 15° to its shortest bond (to Si)", "isotope": "17O", "quadrupole_coupling_size_MHz": 5.87, "highest_NQR_line_MHz": 1.76}}}, "structure": {"cell": {"a": 5.247, "b": 9.526, "c": 8.895}, "sites": [["Si", "8h", 0, 0.084, 0.1555], ["O", "4a", 0, 0, 0], ["O", "4e", 0, 0.25, 0.1207], ["O", "8g", 0.25, 0.0416, 0.25]], "relaxed_in": "r²SCAN", "starting_structure": "a calculated one from the Materials Project"}, "ground_state": {"method": "r²SCAN", "program": "dft", "energy_above_hull_meV_per_atom": 21, "magnetic_order": "none"}, "notes_on_the_results": {"notes": ["By Löwdin's projections, O1's p orbital along the axis of Vzz holds 1.59 electrons, and the two across it 1.83 each on average; O2's p orbital along the axis of Vzz holds 1.60 electrons, and the two across it 1.82 each on average; O3's p orbital along the axis of Vzz holds 1.59 electrons, and the two across it 1.82 each on average. These counts move charge from anions to cations, so they compare only between sites with like neighbours, and to about 0.03 electron. In our tests such counts followed large changes of a gradient, but not always those of about 10%.", "The remaining notes are on the crystal's structure and ground state.", "The crystal lies 21 meV per atom above another structure of this formula, a measured one (COD 9005017) in space group P3_221."]}, "run_times": {"this_property": ["r²SCAN single point with electric field gradients (12 atoms, 180 k-points): 9 s on 4 vCPUs (Intel Xeon).", "r²SCAN single point (12 atoms, 180 k-points): 12 s on 4 vCPUs (Intel Xeon).", "Together these used 84 vCPU-seconds."]}}